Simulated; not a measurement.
{"formula": "K2AgAuO4", "space_group": "Amm2", "property": "relaxed structure and formation energy", "method": {"name": "r²SCAN", "program": "our DFT code", "known_error": "On oxides and halides in our tests, it missed measured formation enthalpies by 0.07 eV per atom and volumes by 1% on average. Its competing phases and elements may have used any of our builds. Put on one zero, their energies agreed within 0.13 meV per atom in nine of ten, but about one magnetic run in fifty ended in another state."}, "notes": ["A learned potential took the relaxation's first steps, and DFT finished it. No distortion of lower symmetry was looked for, except any that an order of spins or orbitals brings, so the crystal may be unstable against one.", "The values with spin–orbit coupling rest on a further run, with no atom moved. All the others leave it out. In our tests on six compounds, our DFT code and VASP differed by 0.01 eV per atom on average in the coupling's effect on the formation energy.", "The hull is built from a list of measured and predicted phases of these elements, in the same method. Most of those were relaxed by a learned potential and then loosely by DFT, which in a few left the potential's cell as it was.", "In our tests the cohesive energies of 22 transition metals missed by 0.4 eV per atom on average, and a compound carries its elements' errors in proportion.", "A label such as K1 counts that element's sites, in the structure's order.", "The formation energy is relative to bcc K, fcc Ag, fcc Au and O₂ molecules.", "Our list of phases has no other structure of this formula, so none was compared.", "r²SCAN puts Cu's and Ag's filled d levels too high, so such a compound's gap is typically 0.8 to 1.5 eV too narrow, and can close."], "structure": {"cell": {"a": 5.957, "b": 4.199, "c": 12.068}, "sites": [["K", "2a", 0, 0, 0], ["K", "2b", 0.5, 0, 0.4152], ["Ag", "2a", 0, 0, 0.7109], ["Au", "2b", 0.5, 0, 0.7051], ["O", "4c", 0.2428, 0, 0.597], ["O", "4c", 0.2544, 0, 0.8192]], "relaxed_in": "r²SCAN", "before_relaxation": {"source": "a calculated one from the Open Quantum Materials Database", "space_group": "Amm2", "cell": {"a": 6.023, "b": 4.1, "c": 12.098}, "sites": [["K", "2a", 0, 0, 0], ["K", "2b", 0.5, 0, 0.4187], ["Ag", "2a", 0, 0, 0.713], ["Au", "2b", 0.5, 0, 0.7063], ["O", "4c", 0.2426, 0, 0.5975], ["O", "4c", 0.2555, 0, 0.8221]]}}, "values": {"formation_energy_eV_per_atom": -0.84, "energy_above_hull_meV_per_atom": 12, "cohesive_energy_eV_per_atom": 3.26, "band_gap_eV": 1.03, "gap_is_direct": false, "least_direct_gap_eV": 1.48, "density_g_per_cm3": 4.92, "volume_Å3_per_atom": 18.87, "magnetic_order": "none", "formation_energy_with_spin_orbit_eV_per_atom": -0.854, "band_gap_with_spin_orbit_eV": 0.98, "least_direct_gap_with_spin_orbit_eV": 1.35, "dimensions_of_bonding": 3, "is_polar": true, "nearest_neighbours_Å": {"Ag–O": 2.0, "Au–O": 2.01, "K–O": 2.66}, "neighbours": {"K1": "6 O (2 at 2.66 and 4 at 2.81 Å) [distorted KO₆ trigonal prism]", "K2": "6 O (2 at 2.68 and 4 at 2.81 Å) [distorted KO₆ trigonal prism]", "Ag": "4 O at 2.00 Å [AgO₄ square, angles 84 to 98°]", "Au": "4 O at 2.01 Å [AuO₄ square, angles 84 to 99°]", "O1": "1 Ag at 2.00 Å, 1 Au at 2.01 Å (Ag–O–Au 96°) and 3 K (1 at 2.68 and 2 at 2.81 Å)", "O2": "1 Ag at 2.00 Å, 1 Au at 2.01 Å (Ag–O–Au 96°) and 3 K (1 at 2.66 and 2 at 2.81 Å)"}, "shortest_distances_of_other_pairs_Å": {"Ag–Au": 2.98, "K–Au": 3.29, "K–Ag": 3.3, "K–K": 3.79}, "lowest_mixture_of_other_formulas": [{"formula": "KAgO2", "space_group": "P2_1/c", "share_of_atoms": 0.5, "formation_energy_eV_per_atom": -0.787, "structure_is_by_analogy": true}, {"formula": "KAuO2", "space_group": "Cmce", "share_of_atoms": 0.5, "formation_energy_eV_per_atom": -0.917, "structure_is_from": "our own calculations"}], "energy_above_that_mixture_meV_per_atom": 12}, "notes_on_the_results": {"notes": ["Through its 4 O, Ag shares edges with 2 Au. Through its 4 O, Au shares edges with 2 Ag. That count leaves out K.", "No lower state came from starting with parallel or opposed spins.", "The band gap is indirect, from Γ to the zone-boundary point k = (0.5, 0, 1). The least direct gap lies at the zone-boundary point k = (0.5, 0, 1). Here k is in the reciprocal axes of the conventional cell."]}, "run_times": {"relaxation_and_ground_state": ["The learned potential PET-MAD, first guess at the structure, which DFT may not use (8 atoms): 13 s on 4 vCPUs (AMD EPYC).", "Our DFT code, r²SCAN single point, 5 runs: from 5 s (8 atoms, 48 k-points, light settings) to 21 s (16 atoms, 24 k-points, spin-polarised, light settings) on 4 vCPUs (AMD EPYC), summing to 66 s.", "Our DFT code, r²SCAN relaxation (8 atoms, 72 k-points, 6 steps): 16 s on 4 vCPUs (AMD EPYC).", "Our DFT code, r²SCAN single point with band energies, 2 runs (8 atoms, 72 k-points): 10 s (bands at 26 k-points) and 19 s (bands at 84 k-points) on 4 vCPUs (AMD EPYC).", "Our DFT code, r²SCAN+SOC single point with band energies (8 atoms, 48 k-points, bands at 12 k-points): 18 s on 4 vCPUs (AMD EPYC).", "Together these used 9.5 vCPU-minutes."]}}